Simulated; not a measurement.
{"formula": "GaAlAs2", "space_group": "P-4m2", "property": "a dopant's or impurity's charge states, levels and formation energy", "of": {"defect": "Ge on Ga's site"}, "series": ["Guests on Ga's site in GaAlAs2 (P-4m2)", "Ge on Ga's site in different crystals"], "results": {"r²SCAN": {"method": {"name": "r²SCAN supercell at one k-point, searched from several starting structures in PBEsol, corrected for its size, and set against HSE06's band edges", "program": "VASP 6.6.1 for the supercells and the alignment of the band edges, and our DFT code for the host's permittivities, gap in HSE06 and competing phases, with our own scripts for the search, the relaxations and the size correction", "known_error": "As it's run here, 16 levels of single donors were 0.12 eV from measured ones on average, or 39% of their mean depth. It gave no value for 4 more, which may be the harder ones. The tests of the method as it's run here weren't blind: the calculation, and our rules for which values count, were refined after results on those cases had been seen, though nothing was fitted to them. With earlier builds and no larger supercell, a blind test missed our pass mark on 20 donors, whose depths were 0.15 eV from measured ones on average (75% of the mean depth). Formation energies were checked only for 8 interstitial 3d metals in Si, and were 0.43 eV (16%) from measured ones on average, and mostly too low.", "formation_energies": "They are VASP's, all shifted by under 0.01 eV, which is our DFT code's difference from it on single points at a charge of +1, each with its own elements. That is because VASP's PAW files here are lighter."}, "values": {"host_band_gap_in_HSE06_eV": 1.85, "stable_charges": [1, 0], "further_charges_may_be_stable": true, "transition_levels": [{"charges": "+1/0", "above_valence_band_eV": null, "below_conduction_band_eV": null}], "formation_energy_with_fermi_level_at_valence_band_top_eV": {"+1": -0.52, "0": null, "-1": 2.94}, "formation_energy_with_fermi_level_in_mid_gap_eV": 0.41, "growth_for_these_energies": {"favours_the_defect": "most", "chemical_potentials_from_elements_at_0_K_eV": {"Ge": 0.0, "Ga": -0.79}, "in_equilibrium_with": ["solid GeAs from the Materials Project", "solid GaAs from the Materials Project"]}, "unpaired_electrons": {"+1": 0, "0": 1}}, "bader_charges": {"method": "Bader's partition of r²SCAN's density in our DFT code, on VASP's structures and spins, in units of e. They are usually much smaller than formal charges.", "by_the_cell's_charge": {"+1": {"guest": 0.56, "atom_that_it_replaces": 0.79, "nearest_neighbours": [{"element": "As", "count": 4, "mean_charge": -1.27, "in_the_perfect_crystal": -1.45}]}}}, "second_code": {"method": "Our DFT code repeated the stable states in r²SCAN as single points on VASP's structures and spins, with its own PAW files and its own energies of the elements. It then searched each for a lower electronic state, with the spin free and the atoms held. The structures, the band edges, any change in a larger supercell and any hydrogen-like estimate are taken from the first calculation, so those aren't checked. For a localised carrier only the closed shell at its structure was repeated, since its energy is taken from that.", "formation_energy_from_the_elements_in_mid_gap": {"VASP_eV": 1.19, "dft_eV": 1.19, "difference_as_percent": 0.2}, "search_by_charge": {"+1": "It found no state more than 0.05 eV lower."}}}, "HSE06": {"method": {"name": "HSE06 supercell at one k-point, with the atoms relaxed from where r²SCAN left them after a search in PBEsol, and corrected for its size", "program": "Our DFT code, after the semilocal runs in VASP 6.6.1, with our own scripts for the search, the relaxations and the size correction", "known_error": "As it's run here, 19 levels of single donors were 0.10 eV from measured ones on average, or 32% of their mean depth. It gave no value for 1 more, which may be the harder ones. The tests of the method as it's run here weren't blind: the calculation, and our rules for which values count, were refined after results on those cases had been seen, though nothing was fitted to them. With an earlier build of VASP, no larger supercell and the atoms held, a blind test missed our pass mark on 20 donors, whose depths were 0.13 eV from measured ones on average (59% of the mean depth)."}, "values": {"host_band_gap_eV": 1.85, "stable_charges": [1, 0], "further_charges_may_be_stable": true, "transition_levels": [{"charges": "+1/0", "above_valence_band_eV": 1.67, "below_conduction_band_eV": 0.18}], "capture_of_a_carrier": {"charge_before": 0, "captures": "hole", "zero_phonon_line_eV": 1.67, "relaxation_energy_eV": 0.2, "mean_phonon_energy_meV": 28, "huang_rhys_factor": 7.1, "classical_barrier_to_nonradiative_capture_eV": 2.69, "emission_peak_if_radiative_eV": 1.47, "emission_width_at_300_K_eV": 0.25}}}, "DD-RSH-CAM": {"method": {"name": "DD-RSH-CAM supercell at one k-point, with the atoms relaxed from where r²SCAN left them after a search in PBEsol, and corrected for its size", "program": "Our DFT code, after the semilocal runs in VASP 6.6.1, with our own scripts for the search, the relaxations and the size correction", "known_error": "As it's run here, 20 levels of single donors were 0.15 eV from measured ones on average, or 50% of their mean depth, and mostly too deep. The tests of the method as it's run here weren't blind: the calculation, and our rules for which values count, were refined after results on those cases had been seen, though nothing was fitted to them. With an earlier build of VASP, no larger supercell and the atoms held, a blind test missed our pass mark on 17 donors, whose depths were 0.19 eV from measured ones on average (79% of the mean depth)."}, "values": {"host_band_gap_eV": 2.01, "stable_charges": [1, 0, -1], "further_charges_may_be_stable": true, "transition_levels": [{"charges": "+1/0", "above_valence_band_eV": 1.75, "below_conduction_band_eV": 0.27}, {"charges": "0/-1", "above_valence_band_eV": 1.92, "below_conduction_band_eV": 0.1}]}}}, "formation_energy_from_the_elements_in_mid_gap": {"about": "The guest comes from its element at 0 K, and any atom that it replaces returns to its own, so no compound limits their chemical potentials. The Fermi level is in the middle of HSE06's gap, and each method has its own lowest charge there. The elements have r²SCAN's structures and magnetic orders in each method, but for weak moments and moves worth under 0.05 eV, and any change that r²SCAN found in a larger supercell is added in each. Unless it's noted otherwise, the r²SCAN and rev-vdW-DF2 values are VASP's, shifted by our DFT code's difference from it on single points in r²SCAN. The HSE06 value comes from the same code and supercells as its levels, with no dispersion forces. The rev-vdW-DF2 value comes from single points in VASP on r²SCAN's structures and spins, at each charge within 0.5 eV of the lowest in r²SCAN. HSE06's and rev-vdW-DF2's formation energies haven't been checked against measurements.", "r²SCAN": {"program": "VASP, shifted towards our DFT code", "charge": 1, "energy_eV": 1.19}, "HSE06": {"program": "our DFT code", "charge": 1, "energy_eV": 1.15, "by_charge_with_fermi_level_at_valence_band_top_eV": {"0": 1.89}}, "rev-vdW-DF2": {"program": "VASP, shifted towards our DFT code", "charge": 1, "energy_eV": 1.0}}, "explaining_quantities": {"about": "These are for the first supercell, and the charges that came out stable, except those whose energy is only an estimate. Each functional relaxes from the last one's structure, and stops once it's predicted to gain under 8 meV more (16 in r²SCAN, after its first step), so distances may be a few hundredths of an Å off its own minimum, or still the last one's. One k-point can split bonds that should be equal, by as much as 6% for a soft centre in a narrow gap, and so a splitting of that size doesn't show a real distortion. A guest's move off its site may be false too. Orbitals are Kohn–Sham ones at the supercell's one k-point, which misses the band edges, and count from that functional's own valence-band top with no correction for the cell's charge, so they aren't transition levels. The nearest atoms needn't all be bonded.", "host_band_edges_on_r²SCAN's_structure_with_the_mean_potentials_aligned": {"r²SCAN": {"valence_band_top_eV": 0.0, "conduction_band_bottom_eV": 1.45}, "HSE06": {"valence_band_top_eV": -0.2, "conduction_band_bottom_eV": 1.65}}, "host_static_permittivity_in_r²SCAN_principal_values": [11.8, 11.8, 11.8], "r²SCAN": {"moments_and_shares": "within VASP's atomic spheres", "nearest_atoms_of_the_replaced_atom_Å": {"As": [2.46, 2.46, 2.46, 2.46]}, "by_charge": {"+1": {"no_atom_moved_in_this_functional": true, "nearest_atoms_Å": {"As": [2.46, 2.46, 2.47, 2.47]}, "guest_off_its_site_Å": 0.01, "largest_move_of_a_host_atom_Å": 0.04, "the_cell's_moment_μB": 0, "highest_filled_orbital": {"eV": -0.21, "percent_on_the_guest": 1}, "lowest_empty_orbital": {"eV": 1.61, "percent_on_the_guest": 27}}, "0": {"is_settled": false, "nearest_atoms_Å": {"As": [2.53, 2.54, 2.54, 2.54]}, "guest_off_its_site_Å": 0.05, "largest_move_of_a_host_atom_Å": 0.11, "percent_of_the_trapped_carrier_on_the_guest": 26}}}, "HSE06": {"moments_and_shares": "Hirshfeld's and Voronoi's, in our DFT code", "nearest_atoms_of_the_replaced_atom_Å": {"As": [2.46, 2.46, 2.46, 2.46]}, "by_charge": {"+1": {"nearest_atoms_Å": {"As": [2.45, 2.45, 2.45, 2.46]}, "guest_off_its_site_Å": 0.0, "largest_move_of_a_host_atom_Å": 0.04, "the_cell's_moment_μB": 0, "highest_filled_orbital": {"eV": -0.25, "percent_on_the_guest": 1}, "lowest_empty_orbital": {"eV": 2.06, "percent_on_the_guest": 14}}, "0": {"no_atom_moved_in_this_functional": true, "nearest_atoms_Å": {"As": [2.52, 2.52, 2.53, 2.53]}, "guest_off_its_site_Å": 0.06, "largest_move_of_a_host_atom_Å": 0.09, "the_cell's_moment_μB": 1, "moment_on_the_guest_μB": 0.14, "highest_filled_orbital": {"eV": 1.53, "percent_on_the_guest": 15}, "lowest_empty_orbital": {"eV": 2.1, "percent_on_the_guest": 13}}}}, "DD-RSH-CAM": {"moments_and_shares": "Hirshfeld's and Voronoi's, in our DFT code", "nearest_atoms_of_the_replaced_atom_Å": {"As": [2.46, 2.46, 2.47, 2.47]}, "by_charge": {"+1": {"nearest_atoms_Å": {"As": [2.45, 2.45, 2.45, 2.45]}, "guest_off_its_site_Å": 0.01, "largest_move_of_a_host_atom_Å": 0.04, "the_cell's_moment_μB": 0, "highest_filled_orbital": {"eV": -0.24, "percent_on_the_guest": 1}, "lowest_empty_orbital": {"eV": 2.19, "percent_on_the_guest": 13}}, "0": {"no_atom_moved_in_this_functional": true, "nearest_atoms_Å": {"As": [2.53, 2.53, 2.53, 2.53]}, "guest_off_its_site_Å": 0.06, "largest_move_of_a_host_atom_Å": 0.09, "the_cell's_moment_μB": 1, "moment_on_the_guest_μB": 0.14, "highest_filled_orbital": {"eV": 1.54, "percent_on_the_guest": 14}, "lowest_empty_orbital": {"eV": 2.2, "percent_on_the_guest": 13}}, "-1": {"nearest_atoms_Å": {"As": [2.48, 2.49, 2.49], "Al": [2.97, 2.98], "Ga": [3.07]}, "guest_off_its_site_Å": 1.42, "largest_move_of_a_host_atom_Å": 0.27, "the_cell's_moment_μB": 0, "highest_filled_orbital": {"eV": 0.39, "percent_on_the_guest": 24}, "lowest_empty_orbital": {"eV": 2.5, "percent_on_the_guest": 7}}}}}, "structure": {"host": {"relaxed_in": "r²SCAN", "relaxed_by": "our DFT code", "cell": {"a": 4.014, "c": 5.669}, "sites": [["Ga", "1a", 0, 0, 0], ["Al", "1c", 0.5, 0.5, 0.5], ["As", "2g", 0, 0.5, 0.2507]], "starting_structure": "an ordered model of a disordered alloy, made by putting other elements into a structure from the Materials Project or the Crystallography Open Database and relaxing it with the learned potential PET-OMat"}, "defect_in_r²SCAN": {"supercell_vectors_Å": [[-4.014, -8.028, -5.669], [4.014, -8.028, 5.669], [-8.028, 4.014, 5.669]], "the_16_nearest_atoms_from_the_guest_by_charge_Å": {"+1": [["As", 0.0, 2.0, 1.42], ["As", -2.01, 0.0, -1.41], ["As", 0.0, -2.01, 1.43], ["As", 2.02, 0.0, -1.42], ["Al", -1.98, -2.03, -2.83], ["Al", 1.99, -2.03, -2.83], ["Al", -1.98, 2.04, -2.83], ["Al", 2.0, 2.03, -2.83], ["Al", 2.03, 1.98, 2.85], ["Al", -2.03, -1.99, 2.85], ["Al", -2.03, 1.99, 2.85], ["Ga", -4.03, 0.0, 0.05], ["Al", 2.04, -1.99, 2.85], ["Ga", 0.01, 4.04, -0.02], ["Ga", 4.04, -0.01, 0.04], ["Ga", 0.0, -4.04, -0.02]], "0, not settled": [["As", -2.05, 0.0, -1.48], ["As", -0.04, -2.1, 1.43], ["As", -0.05, 2.1, 1.42], ["As", 2.03, -0.01, -1.53], ["Al", 1.98, 2.02, 2.81], ["Ga", 3.99, 0.0, -0.03], ["Al", 1.99, -2.02, 2.81], ["Al", -2.05, 2.02, 2.82], ["Al", -2.05, -2.03, 2.82], ["Ga", -4.04, -0.01, -0.04], ["Ga", -0.03, -4.04, -0.03], ["Al", 1.99, 2.02, -2.89], ["Ga", -0.03, 4.05, -0.04], ["Al", -2.02, 2.01, -2.88], ["Al", 1.98, -2.03, -2.9], ["Al", -2.03, -2.02, -2.87]]}}}, "notes": {"on all the methods": ["Charges from +1 to −1 were calculated, in a supercell of 48 atoms whose images lie 10.6 Å apart. There, at one mean-value k-point, away from Γ, VASP relaxed 33 defect structures with PBEsol, and then, with r²SCAN, the best at each charge that the defect held. A relaxation stops, often at its first step in the second functional, once it is predicted to gain under 4 meV more in the first or 8 meV in the second (16 after its first step), and that gain is counted. One that runs out of steps may have up to 50 meV left. The size correction (after Kumagai and Oba) uses a static permittivity of 11.8. Of the structures in PBEsol, 20 began from random distortions, at charges of +1, 0 and −1. Where PBEsol left other forms near the best there, the lowest few were relaxed in r²SCAN too. Last, two in PBEsol began from the best structure of a nearby charge. That stage found no clearly lower state that is counted.", "Only the nearest neighbours are listed, so longer bonds may be left out.", "Every value leaves out spin–orbit coupling, which in r²SCAN narrows the host's gap by 0.10 eV (7%).", "The host was relaxed with its symmetry kept. On a coarser k-mesh that both codes took, VASP's gap with the supercell's PAW files differs from our DFT code's in HSE06 by −0.003 eV (−0.2%), and in DD-RSH-CAM by −0.003 eV (−0.2%).", "DD-RSH-CAM's share of exact exchange comes from the electronic permittivity in r²SCAN, and wasn't made self-consistent. Fitted to the screening in the random-phase approximation on r²SCAN's bands, its inverse range is 1.20 Å⁻¹.", "The search can still miss a lower structure. In 91 settled defects of a random sample, twelve further random starting structures at each charge that they held lowered the least energy at some Fermi level by over 0.1 eV in 11, in r²SCAN's first supercell. The median of those falls was 0.4 eV (17% of the gap), and the largest 1.9 eV. Counting unstable charges too, 27 of 424 states fell by over 0.1 eV. This record's values include no such further random structures.", "These energies are the first supercell's alone, at one k-point. ", "To scale any error here, 0.1 eV is 5.4% of this crystal's gap in HSE06. The tests and other runs of ours that the methods' notes cite mostly used earlier builds of the programs."], "on r²SCAN": ["Aligned by the mean electrostatic potential, HSE06's valence-band top lies 0.20 eV below r²SCAN's, and its conduction-band bottom 0.19 eV above r²SCAN's, whose gap is 1.45 eV with the supercell's settings. Unless it is said below, a deep level stays put while those edges move, so its depth changes by that edge's shift.", "With r²SCAN, VASP also ran the states that are stable or nearly so in a larger supercell, of 96 atoms whose images lie 13.9 Å apart, but at a charge of 0, a carrier that was held in the first cell didn't stay localised there by our test, which can be too strict. So they all keep the first cell's energies, of which that state's is less sure than usual. In the larger cell the trapped electron spread out. So it isn't settled that the electron traps itself, and its trapped structure may come from the first cell's small size.", "It isn't known whether the defect can turn negative.", "At a charge of +1, it has 4 As at 2.46 Å, where Ga had 4 As at 2.46 Å. At a charge of 0 the defect has the localised electron. 26% of its orbital is on one Ge, with 44% in all on four As nearby. The Ge's 4 bonds to As, of 2.46 Å, lengthen by 0.07 Å.", "At a charge of −1 it or the atoms near it can rearrange, but the best such structure that was found misses being stable by 0.07 eV where it comes nearest: it has 3 As at 2.50 Å and 2 Al at 2.97 Å, where Ga had 4 As at 2.46 Å (of which 1 As is now 3.70 Å away), and lies 1.4 Å off the site.", "These energies put the crystal 4 meV per atom above its competing phases of other formulas, which is within the functional's error, so it is taken as level with them, which narrows the chemical potentials' range or fixes them.", "The following capture's numbers are only for information, and aren't settled, since the energy of one of its two charges isn't. At a charge of 0 the defect can capture a hole from the valence-band top, which frees 1.54 eV. The atoms then move, by 2.0 amu^½ Å in mass-weighted distance, and give 0.22 eV to phonons, so the emission peaks at 1.32 eV. Of that relaxation, 0.03 eV is the correction for the cell's size, mostly for the ions' polarisation beyond it. The motion and its forces are only those within the cell. By the forces that set off that motion, the phonons' mean energy is 28 meV, and so the Huang–Rhys factor is 7.9. That makes the band 0.19 eV wide at half its height in the cold, and 0.26 eV at 300 K. The two states' parabolas cross 2.0 eV up, which is the classical barrier to capture without light. Any error in HSE06's gap passes into these energies.", "At a charge of 0 the electron is loosely trapped. In our tests such ones came out up to 1.1 eV deeper than in HSE06, so that charge's energy and levels aren't settled.", "These numbers aren't settled, and are only for information. With the Fermi level at the valence-band top, the formation energy came out at 1.02 eV at a charge of 0. A localised carrier's energy is from an orbital of the distorted cell without it, and moves with its band edge from r²SCAN to HSE06. Counted from the valence-band top, the runs put the level (+1/0) at 1.54 eV.", "With the Fermi level less than 0.52 eV above the valence-band top its energy is below zero, so it would form until it had pushed the Fermi level back.", "The chemical potentials rest on energies at 0 K in r²SCAN, by our DFT code, of the elements, the host and any competing phases, each relaxed within its symmetry and searched for lower magnetic states in small cells. Those phases were picked from lists of known and predicted crystals by earlier calculations and learned potentials' estimates, so one may have been missed. Unmeasured cells that seem to be only the host with a little of the guest weren't counted.", "The formation energy depends only on the difference between the two chemical potentials, and other pairs may give the same."], "on HSE06": ["Our DFT code then relaxed the perfect cell and four of the defect's structures in HSE06, on the same lattice. The perfect cell's atoms hardly moved. The valence-band top and the gap of 1.85 eV are HSE06's by our DFT code for the crystal's own cell, whose atoms were relaxed likewise, but on a k-mesh and with its symmetry kept. That hardly changed the gap.", "At each structure's end our DFT code searched for a lower electronic state, with the net spin free. The atoms were held in that search, so it can miss a state that is lower only once they have moved. For the states that count it found none more than 0.03 eV lower.", "With r²SCAN, VASP also ran the states that are stable or nearly so in a larger supercell, of 96 atoms whose images lie 13.9 Å apart, but at a charge of 0, a carrier that was held in the first cell didn't stay localised there by our test, which can be too strict. So they all keep the first cell's energies, of which that state's is less sure than usual.", "As the Fermi level rises through the gap, the defect's charge goes from +1 to 0. (+1/0) lies 1.67 eV above the valence-band top and 0.18 eV below the conduction-band bottom. No negative state was found to be stable in the gap (but no starting structure put a second electron into the first one's distortion).", "Counting from the valence-band top, the study from r²SCAN's energies, in the same gap, has (+1/0) at 1.54 eV. That study's energy at a charge of 0 isn't plain r²SCAN's, whose self-interaction tends to spread a carrier. The trapped electron's energy is taken from its orbital, as calculated in the same structure without that carrier. Not all of that study's levels are settled.", "At a charge of +1, it has 4 As at 2.45 Å, where Ga had 4 As at 2.46 Å. At a charge of 0, with one unpaired electron and 57% of the atoms' spin on one Ge and four As, it has 4 As at 2.52 Å, where Ga had 4 As at 2.46 Å.", "At a charge of −1 it can rearrange, but the best such structure that was found misses being stable by 0.01 eV where it comes nearest: it has 3 As at 2.49 Å and 2 Al at 2.97 Å, where Ga had 4 As at 2.46 Å (of which 1 As is now 3.65 Å away), and lies 1.4 Å off the site.", "The defect's own relaxation in HSE06 gained 0.00 eV at +1, 0.00 eV at 0 and 0.02 eV at −1. With self-interaction taken out, the study in r²SCAN traps an electron 0.30 eV from the conduction-band bottom, at a charge of 0. Methods can differ by half an eV or more on such a carrier, even on one structure.", "At a charge of 0 the defect can capture a hole from the valence-band top, which frees 1.67 eV. The atoms then move, by 1.9 amu^½ Å in mass-weighted distance, and give 0.20 eV to phonons, so the emission peaks at 1.47 eV. Of that relaxation, 0.03 eV is the correction for the cell's size, mostly for the ions' polarisation beyond it. The motion and its forces are only those within the cell. By the forces that set off that motion, the phonons' mean energy is 28 meV, and so the Huang–Rhys factor is 7.1. That makes the band 0.18 eV wide at half its height in the cold, and 0.25 eV at 300 K. The two states' parabolas cross 2.7 eV up, which is the classical barrier to capture without light. Any error in HSE06's gap passes into these energies. Stiff modes rule the phonons' mean energy, so the Huang–Rhys factor is a lower bound. This hybrid's light, as it's calculated here, wasn't checked against measurement. In r²SCAN a carrier at a charge of 0 didn't stay localised in the larger supercell. The hybrid wasn't run there, so the first cell's small size may be what holds its own, and this capture's numbers are less sure. This capture's relaxation rests on one k-point in the first supercell, and has no usable check on more. "], "on DD-RSH-CAM": ["Our DFT code then relaxed the perfect cell and four of the defect's structures in DD-RSH-CAM, on the same lattice. The perfect cell's atoms moved by up to 0.01 Å, which gained 0.01 eV, and the defect's structures were given the same moves beforehand. The valence-band top and the gap of 2.01 eV are DD-RSH-CAM's by our DFT code for the crystal's own cell, whose atoms were relaxed likewise, but on a k-mesh and with its symmetry kept. That narrowed the gap by 0.01 eV. DD-RSH-CAM's share of exact exchange falls from 100% at short range to 10% at long range, which is the inverse of the crystal's electronic permittivity, and is half way between at 0.4 Å.", "At each structure's end our DFT code searched for a lower electronic state, with the net spin free. The atoms were held in that search, so it can miss a state that is lower only once they have moved. For the states that count it found none more than 0.03 eV lower.", "With r²SCAN, VASP also ran the states that are stable or nearly so in a larger supercell, of 96 atoms whose images lie 13.9 Å apart, but at a charge of 0, a carrier that was held in the first cell didn't stay localised there by our test, which can be too strict. So they all keep the first cell's energies, of which that state's is less sure than usual.", "Counting from the valence-band top, the study from r²SCAN's energies, in HSE06's gap of 1.8 eV, has (+1/0) at 1.54 eV. That puts (+1/0) 0.30 eV below HSE06's conduction-band bottom. That study's energy at a charge of 0 isn't plain r²SCAN's, whose self-interaction tends to spread a carrier. The trapped electron's energy is taken from its orbital, as calculated in the same structure without that carrier. Not all of that study's levels are settled.", "At a charge of +1, it has 4 As at 2.45 Å, where Ga had 4 As at 2.46 Å. At a charge of 0, with one unpaired electron and 55% of the atoms' spin on one Ge and four As, it has 4 As at 2.53 Å, where Ga had 4 As at 2.46 Å. At a charge of −1, it has 3 As at 2.49 Å and 2 Al at 2.97 Å, where Ga had 4 As at 2.46 Å (of which 1 As is now 3.62 Å away), and lies 1.4 Å off the site.", "The defect's own relaxation in DD-RSH-CAM gained 0.01 eV at +1, 0.00 eV at 0 and 0.03 eV at −1. With self-interaction taken out, the study in r²SCAN traps an electron 0.30 eV from the conduction-band bottom, at a charge of 0. Methods can differ by half an eV or more on such a carrier, even on one structure.", "Of that relaxation, 0.03 eV is the correction for the cell's size, mostly for the ions' polarisation beyond it. The motion and its forces are only those within the cell. By the forces that set off that motion, the phonons' mean energy is 28 meV, and so the Huang–Rhys factor is 7.8. That makes the band 0.18 eV wide at half its height in the cold, and 0.26 eV at 300 K. The two states' parabolas cross 2.7 eV up, which is the classical barrier to capture without light. Any error in DD-RSH-CAM's gap passes into these energies. Stiff modes rule the phonons' mean energy, so the Huang–Rhys factor is a lower bound. This hybrid's light, as it's calculated here, wasn't checked against measurement. In r²SCAN a carrier at a charge of 0 didn't stay localised in the larger supercell. The hybrid wasn't run there, so the first cell's small size may be what holds its own, and this capture's numbers are less sure. This capture's relaxation rests on one k-point in the first supercell, and has no usable check on more. ", "No starting structure put a second electron into the first one's distortion, so a state with two may lie lower than any here, which would deepen its level or add one.", "The charge 0 is stable by only 0.08 eV, which is within this method's error, so it may not be stable at all. The level (0/−1) lies so near the conduction-band bottom that the charge −1 may not be stable."]}, "run_times": ["HSE06 single point, with a search for lower states, in our DFT code, 2 runs (48 atoms): 100 to 101 s each on 8 vCPUs (AMD EPYC, Intel Xeon).", "HSE06 relaxation, with a search for lower states, in our DFT code, 5 runs (48 atoms): 65 to 812 s each on 8 vCPUs (AMD EPYC, Intel Xeon).", "HSE06 band edges of the host in our DFT code (4 atoms): 5 s on 16 vCPUs (AMD EPYC).", "HSE06 relaxation of the host's own cell in our DFT code (4 atoms): 9 s on 8 vCPUs (AMD EPYC).", "HSE06 band edges of the host in our DFT code (4 atoms): 15 s on 8 vCPUs (Intel Xeon).", "DD-RSH-CAM single point, with a search for lower states, in our DFT code, 2 runs (48 atoms): 183 to 544 s each on 8 vCPUs (AMD EPYC, Intel Xeon).", "DD-RSH-CAM relaxation, with a search for lower states, in our DFT code, 5 runs (48 atoms): 120 to 486 s each on 8 vCPUs (AMD EPYC, Intel Xeon).", "DD-RSH-CAM band edges of the host in our DFT code (4 atoms): 6 s on 16 vCPUs (AMD EPYC).", "DD-RSH-CAM relaxation of the host's own cell in our DFT code (4 atoms): 11 s on 8 vCPUs (AMD EPYC).", "DD-RSH-CAM band edges of the host in our DFT code (4 atoms): 22 s on 8 vCPUs (Intel Xeon).", "HSE06 single point of a reference in our DFT code, 2 runs (2 to 4 atoms): 16 to 23 s each on 8 vCPUs (AMD EPYC).", "r²SCAN single point, with a search for lower states, in our DFT code, 3 runs (48 atoms): 27 to 265 s each on 8 vCPUs (AMD EPYC, Intel Xeon).", "r²SCAN single point of a reference in our DFT code, 2 runs (2 to 4 atoms): 4 s each on 8 vCPUs (AMD EPYC)."]}